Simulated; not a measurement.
{"series": "Two layers of WS₂, parallel", "what_changes": "the vertical pressure", "about": "These values are gathered from the members' own records, and the series may have further members that aren't given here. A pair of members is compared in the methods that have both. The methods disagree on it if two put it in opposite orders, each by more than any stated margin, and it's otherwise too close to tell if one is within that margin. Signs are counted likewise. A percentage is null where the mean size is within the margin. Agreement between methods doesn't show that they're right.", "quantities": [{"quantity": "the size of the change in the potential's step between the two hollow stackings, in mV", "methods_and_checks": ["Plane-wave PAW DFT in VASP, for free-standing layers with static nuclei, each in its method's own structure. Any values in HSE06 or the RPA are instead single points on the r²SCAN+rVV10 structures. Each layer's type of structure is assumed, and it may never have been made in that form. r²SCAN+rVV10's steps are 10% off measured ones in bilayers and 20% in thicker stacks, for BN and dichalcogenides. It puts MoS₂'s above those of WS₂, MoSe₂ and WSe₂, where the one study of all four puts it lowest. Barriers, binding energies and gaps weren't checked against measurements, and the one wall's width that was is 51% too large. "], "members": [{"member": "0 GPa", "r²SCAN+rVV10": 106.3, "LDA": 159.8, "HSE06-D3(BJ)": 95.2}, {"member": "0.5 GPa", "r²SCAN+rVV10": 122.3, "LDA": 180.0, "HSE06-D3(BJ)": 110.6}, {"member": "1 GPa", "r²SCAN+rVV10": 136.9, "LDA": 196.1, "HSE06-D3(BJ)": 124.7}, {"member": "2 GPa", "r²SCAN+rVV10": 163.7, "LDA": 228.2, "HSE06-D3(BJ)": 150.9}, {"member": "4 GPa", "r²SCAN+rVV10": 209.6, "LDA": 275.8, "HSE06-D3(BJ)": 196.4}, {"member": "8 GPa", "r²SCAN+rVV10": 283.8, "LDA": 345.7, "HSE06-D3(BJ)": 271.9}], "agreement": {"all methods": {"on_each_member's_sign": {"agree": 6, "disagree": 0}, "on_each_pair's_order": {"agree": 15, "disagree": 0}}, "LDA against r²SCAN+rVV10": {"on_each_member's_sign": {"agree": 6, "disagree": 0}, "on_each_pair's_order": {"agree": 15, "disagree": 0}, "mean_difference": 60.5, "mean_absolute_difference_as_percent_of_the_mean_size": 35.5, "mean_absolute_difference_in_changes_between_members_as_percent_of_their_mean_size": 7.4}, "HSE06-D3(BJ) against r²SCAN+rVV10": {"on_each_member's_sign": {"agree": 6, "disagree": 0}, "on_each_pair's_order": {"agree": 15, "disagree": 0}, "mean_difference": -12.2, "mean_absolute_difference_as_percent_of_the_mean_size": 7.1, "mean_absolute_difference_in_changes_between_members_as_percent_of_their_mean_size": 1.2}}}, {"quantity": "the barrier to sliding out of the lower hollow, in meV per cell"}, {"quantity": "the spacing in the lower hollow, in Å", "methods_and_checks": ["Plane-wave PAW DFT in VASP, for free-standing layers with static nuclei, each in its method's own structure. Any values in HSE06 or the RPA are instead single points on the r²SCAN+rVV10 structures. Each layer's type of structure is assumed, and it may never have been made in that form. r²SCAN+rVV10's steps are 10% off measured ones in bilayers and 20% in thicker stacks, for BN and dichalcogenides. It puts MoS₂'s above those of WS₂, MoSe₂ and WSe₂, where the one study of all four puts it lowest. Barriers, binding energies and gaps weren't checked against measurements, and the one wall's width that was is 51% too large. "], "members": [{"member": "0 GPa", "r²SCAN+rVV10": 3.137, "LDA": 2.934}, {"member": "0.5 GPa", "r²SCAN+rVV10": 3.071, "LDA": 2.875}, {"member": "1 GPa", "r²SCAN+rVV10": 3.018, "LDA": 2.829}, {"member": "2 GPa", "r²SCAN+rVV10": 2.93, "LDA": 2.744}, {"member": "4 GPa", "r²SCAN+rVV10": 2.8, "LDA": 2.63}, {"member": "8 GPa", "r²SCAN+rVV10": 2.625, "LDA": 2.477}], "agreement": {"margin": 0.005, "all methods": {"on_each_member's_sign": {"agree": 6, "disagree": 0}, "on_each_pair's_order": {"agree": 15, "disagree": 0}}, "LDA against r²SCAN+rVV10": {"on_each_member's_sign": {"agree": 6, "disagree": 0}, "on_each_pair's_order": {"agree": 15, "disagree": 0}, "mean_difference": -0.182, "mean_absolute_difference_as_percent_of_the_mean_size": 6.2, "mean_absolute_difference_in_changes_between_members_as_percent_of_their_mean_size": 10.3}}}, {"quantity": "the gap in the hollow that is lower in r²SCAN+rVV10, in eV", "methods_and_checks": ["Plane-wave PAW DFT in VASP, for free-standing layers with static nuclei, each in its method's own structure. Any values in HSE06 or the RPA are instead single points on the r²SCAN+rVV10 structures. Each layer's type of structure is assumed, and it may never have been made in that form. r²SCAN+rVV10's steps are 10% off measured ones in bilayers and 20% in thicker stacks, for BN and dichalcogenides. It puts MoS₂'s above those of WS₂, MoSe₂ and WSe₂, where the one study of all four puts it lowest. Barriers, binding energies and gaps weren't checked against measurements, and the one wall's width that was is 51% too large. "], "members": [{"member": "0 GPa", "r²SCAN+rVV10": 1.513, "LDA": 1.338, "HSE06": 1.912}, {"member": "0.5 GPa", "r²SCAN+rVV10": 1.463, "LDA": 1.287, "HSE06": 1.86}, {"member": "1 GPa", "r²SCAN+rVV10": 1.42, "LDA": 1.246, "HSE06": 1.815}, {"member": "2 GPa", "r²SCAN+rVV10": 1.338, "LDA": 1.163, "HSE06": 1.728}, {"member": "4 GPa", "r²SCAN+rVV10": 1.194, "LDA": 1.041, "HSE06": 1.576}, {"member": "8 GPa", "r²SCAN+rVV10": 0.953, "LDA": 0.854, "HSE06": 1.319}], "agreement": {"margin": 0.02, "all methods": {"on_each_member's_sign": {"agree": 6, "disagree": 0}, "on_each_pair's_order": {"agree": 15, "disagree": 0}}, "LDA against r²SCAN+rVV10": {"on_each_member's_sign": {"agree": 6, "disagree": 0}, "on_each_pair's_order": {"agree": 15, "disagree": 0}, "mean_difference": -0.159, "mean_absolute_difference_as_percent_of_the_mean_size": 12.1, "mean_absolute_difference_in_changes_between_members_as_percent_of_their_mean_size": 12.3}, "HSE06 against r²SCAN+rVV10": {"on_each_member's_sign": {"agree": 6, "disagree": 0}, "on_each_pair's_order": {"agree": 15, "disagree": 0}, "mean_difference": 0.388, "mean_absolute_difference_as_percent_of_the_mean_size": 29.6, "mean_absolute_difference_in_changes_between_members_as_percent_of_their_mean_size": 5.8}}}, {"quantity": "a lone shear wall's width in the continuum model, in nm", "methods_and_checks": ["Plane-wave PAW DFT in VASP, for free-standing layers with static nuclei, each in its method's own structure. Any values in HSE06 or the RPA are instead single points on the r²SCAN+rVV10 structures. Each layer's type of structure is assumed, and it may never have been made in that form. r²SCAN+rVV10's steps are 10% off measured ones in bilayers and 20% in thicker stacks, for BN and dichalcogenides. It puts MoS₂'s above those of WS₂, MoSe₂ and WSe₂, where the one study of all four puts it lowest. Barriers, binding energies and gaps weren't checked against measurements, and the one wall's width that was is 51% too large. "], "members": [{"member": "0 GPa", "r²SCAN+rVV10": 4.53, "LDA": 3.94}, {"member": "0.5 GPa", "r²SCAN+rVV10": 4.13, "LDA": 3.58}, {"member": "1 GPa", "r²SCAN+rVV10": 3.83, "LDA": 3.32}, {"member": "2 GPa", "r²SCAN+rVV10": 3.39, "LDA": 2.94}, {"member": "4 GPa", "r²SCAN+rVV10": 2.85, "LDA": 2.49}, {"member": "8 GPa", "r²SCAN+rVV10": 2.28, "LDA": 2.02}], "agreement": {"margin": 0.05, "all methods": {"on_each_member's_sign": {"agree": 6, "disagree": 0}, "on_each_pair's_order": {"agree": 15, "disagree": 0}}, "LDA against r²SCAN+rVV10": {"on_each_member's_sign": {"agree": 6, "disagree": 0}, "on_each_pair's_order": {"agree": 15, "disagree": 0}, "mean_difference": -0.453, "mean_absolute_difference_as_percent_of_the_mean_size": 12.9, "mean_absolute_difference_in_changes_between_members_as_percent_of_their_mean_size": 14.7}}}]}